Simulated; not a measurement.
{"formula": "Ba2MgAg", "space_group": "Amm2", "property": "Bader charges", "method": {"name": "r²SCAN, with Bader's analysis of the density", "program": "our DFT code", "known_error": "In our tests on over 100 crystals, our DFT code's and VASP's mean charges of an element differed by 0.01 e in the median, and by about 0.3 e at most, in perchlorates, where our DFT code's match a calculation with all the electrons."}, "notes": ["A Bader charge is not an oxidation state: in a salt it's usually smaller, and in an alloy it also counts how the atoms share the space.", "Our own script averages the atoms' charges, and gives any maximum of the density on a bond between two like atoms of a non-metal or metalloid to those atoms.", "Electrons between the atoms, as in an electride, count as an atom's unless the density has a maximum there."], "caution": "The crystal's structure or ground state is in some doubt; see the notes after the results.", "values": {"mean_charges_e": {"Ba": 0.97, "Mg": -0.14, "Ag": -1.8}, "mean_basin_volumes_Å3": {"Ba": 38.7, "Mg": 35.0, "Ag": 50.8}}, "structure": {"cell": {"a": 4.958, "b": 5.061, "c": 13.001}, "sites": [["Ba", "2a", 0, 0, 0], ["Ba", "2b", 0.5, 0, 0.2866], ["Mg", "2a", 0, 0, 0.7004], ["Ag", "2b", 0.5, 0, 0.5876]], "relaxed_in": "r²SCAN", "starting_structure": "a calculated one from the Alexandria database"}, "ground_state": {"method": "r²SCAN", "program": "our DFT code", "energy_above_hull_meV_per_atom": 47, "magnetic_order": "ferromagnetic", "kind_of_order_is_decided_in_this_method": false}, "notes_on_the_results": {"notes": ["The remaining notes are on the crystal's structure and ground state.", "The magnetic order is undecided, since a rougher run with opposed spins, which are slight within the atomic spheres, ended near or below parallel spins and wasn't followed up. DFT often gives a metal weak moments that the real one lacks, so this one's may not be real."]}, "run_times": {"this_property": ["Our DFT code, r²SCAN single point with Bader charges, 2 runs (4 atoms, 1,440 k-points, spin-polarised): 2.4 to 6.0 min each on 16 vCPUs (AMD EPYC)."]}}